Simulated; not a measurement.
{"formula": "Bi3IrS6", "space_group": "P2_1/m", "property": "spin–orbit splittings at the band edges", "method": {"name": "r²SCAN with spin–orbit coupling", "program": "dft", "known_error": "In our tests on 11 semiconductors with no atom heavier than tellurium, r²SCAN's split-off energies were typically 5% under the measured ones (in Carrier and Wei, arXiv:cond-mat/0403409), while its gaps are usually too narrow, and its spin splittings have had only one test against measurement (Sakano et al., arXiv:1205.3005)."}, "notes": ["The bands, and so the gap, were made self-consistent with spin–orbit coupling, with no atom moved.", "The crystal has an inversion, which with time reversal keeps every level twofold, so no band's spins are split.", "Coordinates of k are in the reciprocal axes of the conventional cell.", "The remaining notes are on the crystal's structure and ground state.", "Without spin–orbit coupling, the gap in r²SCAN+rVV10 of a compound of Pb, Bi or Po can be far wider than the real one, as it is in PbTe and Bi₂Te₃.", "With spin–orbit coupling a gap in r²SCAN+rVV10 is usually too narrow, so it needn't be nearer the real one than the gap without."], "structure": {"cell": {"a": 9.532, "b": 3.801, "c": 13.475, "beta": 102.22}, "sites": [["Bi", "2e", 0.1186, 0.25, 0.1289], ["Bi", "2e", 0.3535, 0.25, 0.8883], ["Bi", "2e", 0.6385, 0.25, 0.4267], ["Ir", "2e", 0.0184, 0.25, 0.6138], ["S", "2e", 0.1158, 0.25, 0.4683], ["S", "2e", 0.4403, 0.25, 0.0931], ["S", "2e", 0.486, 0.25, 0.6886], ["S", "2e", 0.8448, 0.25, 0.0459], ["S", "2e", 0.8367, 0.25, 0.3177], ["S", "2e", 0.8725, 0.25, 0.7346]], "relaxed_in": "r²SCAN+rVV10", "starting_structure": "a calculated one from the Alexandria database"}, "values": {"r²SCAN_gap_without_the_coupling_eV": 0.96, "r²SCAN_gap_with_the_coupling_eV": 0.74, "valence_top_at": "zone-boundary point k = (0.5, 0, −0.5)", "conduction_bottom_at": "near k = (0.54, 0.38, −0.32)", "valence_spin_splitting_meV": 0, "valence_spin_splitting_coefficient_α_eV_Å": 0, "conduction_spin_splitting_meV": 0, "conduction_spin_splitting_coefficient_α_eV_Å": 0}, "ground_state": {"method": "r²SCAN+rVV10", "program": "dft", "energy_above_hull_meV_per_atom": 79, "magnetic_order": "none"}, "notes_on_the_results": {"notes": ["Without the coupling, neither edge is a threefold level that lies clear of the other bands, so no split-off energy is given."]}, "run_times": {"this_property": ["r²SCAN single point (20 atoms, 24 k-points): 15 s on 4 vCPUs (AMD EPYC).", "r²SCAN single point (20 atoms, 84 k-points): 10 s on 16 vCPUs (AMD EPYC).", "r²SCAN single point with band energies, 3 runs (20 atoms, 48 k-points): from 15 s (bands at 45 k-points) to 21 s (bands at 75 k-points) on 16 vCPUs (AMD EPYC), summing to 56 s.", "r²SCAN+SOC single point with band energies (20 atoms, 30 k-points, with a search for the band edges over many further k-points): 43 s on 16 vCPUs (AMD EPYC).", "Together these used 30 vCPU-minutes."]}}